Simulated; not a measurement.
{"formula": "K3AgF4", "space_group": "I4/mmm", "property": "electric field gradients and quadrupole couplings", "method": {"name": "r²SCAN", "program": "dft", "known_error": "In our tests on 74 crystals, 83 quadrupole couplings of various elements lay typically 10% from the measured ones, and within 25% four times in five, though small ones can be far off."}, "notes": ["The gradients are for atoms at rest. Vzz is the tensor's principal value of largest size. A coupling is the size of eQVzz/h, for the isotope's tabulated quadrupole moment Q (Stone, IAEA, INDC(NDS)-0833, 2021). A site's number counts its element's sites in the structure's order.", "The remaining notes are on the crystal's structure and ground state.", "r²SCAN puts Cu's and Ag's filled d levels too high, so such a compound's gap is typically 1 to 2 eV too narrow, and can close."], "values": {"sites": {"K1": {"Vzz_1e21_V_per_m2": 2.11, "asymmetry": 0.0, "Vzz_axis": "along c (towards a neighbouring F)", "isotope": "39K", "quadrupole_coupling_size_MHz": 3.08, "highest_NQR_line_MHz": 1.54}, "K2": {"Vzz_1e21_V_per_m2": -0.95, "asymmetry": 0.0, "Vzz_axis": "along c (towards a neighbouring F)", "isotope": "39K", "quadrupole_coupling_size_MHz": 1.39, "highest_NQR_line_MHz": 0.693}, "Ag": {"Vzz_1e21_V_per_m2": -5.73, "asymmetry": 0.0}, "F1": {"Vzz_1e21_V_per_m2": 4.81, "asymmetry": 0.14}, "F2": {"Vzz_1e21_V_per_m2": 4.39, "asymmetry": 0.0}}}, "structure": {"cell": {"a": 5.236, "c": 10.306}, "sites": [["K", "2a", 0, 0, 0], ["K", "4d", 0, 0.5, 0.25], ["Ag", "2b", 0, 0, 0.5], ["F", "4c", 0, 0.5, 0], ["F", "4e", 0, 0, 0.268]], "relaxed_in": "r²SCAN", "starting_structure": "a calculated one from the Alexandria database"}, "ground_state": {"method": "r²SCAN", "program": "dft", "energy_above_hull_meV_per_atom": 23, "magnetic_order": "none"}, "run_times": {"this_property": ["r²SCAN single point with electric field gradients (8 atoms, 245 k-points): 4 s on 4 vCPUs (Intel Xeon)."]}}